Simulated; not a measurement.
{"formula": "CaYAgSe3", "space_group": "P2_1/m", "property": "band gap", "method": {"name": "HSE06, without phonons or spin–orbit coupling, but for the values that name the coupling", "program": "dft", "known_error": "In our tests on 80 compounds of Cu or Ag, HSE06 missed the measured gap by 0.35 eV on average, and was usually too narrow."}, "notes": ["Coordinates of k are in the reciprocal axes of the conventional cell."], "caution": "The crystal's structure or ground state is in some doubt; see the notes after the results.", "structure": {"cell": {"a": 8.201, "b": 4.078, "c": 9.202, "beta": 103.26}, "sites": [["Ag", "2e", 0.0927, 0.25, 0.0823], ["Ca", "2e", 0.1974, 0.25, 0.7452], ["Y", "2e", 0.6759, 0.25, 0.6703], ["Se", "2e", 0.0877, 0.25, 0.3667], ["Se", "2e", 0.5743, 0.25, 0.3467], ["Se", "2e", 0.7312, 0.25, 0.9915]], "relaxed_in": "r²SCAN", "starting_structure": "a calculated one from the Open Quantum Materials Database"}, "values": {"band_gap_eV": 1.59, "gap_type": "indirect", "valence_top_at": "Γ", "conduction_bottom_at": "zone-boundary point k = (0, 0, 0.5)", "least_direct_gap_eV": 1.62, "least_direct_gap_at": "zone-boundary point k = (0, 0, 0.5)", "band_gap_with_spin_orbit_eV": 1.57}, "ground_state": {"method": "r²SCAN", "program": "dft", "energy_above_hull_meV_per_atom": 39, "band_gap_eV": 1.13, "magnetic_order": "none"}, "notes_on_the_results": {"notes": ["The gap with spin–orbit coupling is HSE06's, less the 0.02 eV that the coupling takes from the gap in r²SCAN on this structure.", "The remaining notes are on the crystal's structure and ground state.", "The crystal's relaxation moved far from the starting structure."]}, "run_times": {"this_property": ["HSE06 single point with band energies (12 atoms, 48 k-points, bands at 2 k-points): 34 s on 16 vCPUs (AMD EPYC).", "r²SCAN+SOC single point with band energies (12 atoms, 36 k-points, with a search for the band edges over many further k-points): 18 s on 16 vCPUs (AMD EPYC).", "Together these used 14 vCPU-minutes.", "Of these, the runs added for a study of the band edges with spin–orbit coupling (methods run: r²SCAN+SOC) used 4.8 vCPU-minutes.", "A calculation may also rest on runs that weren't added for it."]}}